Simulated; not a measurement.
{"formula": "PdTe", "space_group": "Imm2", "property": "Bader charges", "method": {"name": "r²SCAN, with Bader's analysis of the density", "program": "our DFT code", "known_error": "In our tests on over 100 crystals, our DFT code's and VASP's mean charges of an element differed by 0.01 e in the median, and by about 0.3 e at most, in perchlorates, where our DFT code's match a calculation with all the electrons."}, "notes": ["Sites are numbered by element in the order of the structure's list, and are given only where an element's atoms differ by 0.05 e or more.", "A Bader charge is not an oxidation state: in a salt it's usually smaller, and in an alloy it also counts how the atoms share the space.", "Our own script averages the atoms' charges, and gives any maximum of the density on a bond between two like atoms of a non-metal or metalloid to those atoms.", "Electrons between the atoms, as in an electride, count as an atom's unless the density has a maximum there.", "The values leave out spin–orbit coupling."], "structure": {"cell": {"a": 3.932, "b": 12.016, "c": 5.947}, "sites": [["Pd", "2a", 0, 0, 0], ["Pd", "4d", 0, 0.1694, 0.318], ["Te", "2b", 0, 0.5, 0.8137], ["Te", "4d", 0, 0.1832, 0.7687]], "relaxed_in": "r²SCAN", "starting_structure": "a calculated one from the Alexandria database"}, "values": {"mean_charges_e": {"Pd": -0.15, "Te": 0.15}, "charges_of_unlike_sites_e": {"Te1": 0.1, "Te2": 0.17}, "mean_basin_volumes_Å3": {"Pd": 19.3, "Te": 27.5}}, "ground_state": {"method": "r²SCAN", "program": "our DFT code", "energy_above_hull_meV_per_atom": 84, "magnetic_order": "none"}, "notes_on_the_results": {"notes": ["The remaining notes are on the crystal's structure and ground state.", "Another structure of this formula, a measured one (COD 1538227) in space group P6_3/mmc, lies 61 meV per atom below the crystal."]}, "run_times": {"this_property": ["Our DFT code, r²SCAN single point with Bader charges (6 atoms, 648 k-points): 32 s on 4 vCPUs (AMD EPYC)."]}}